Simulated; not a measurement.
{"formula": "La6N3SeS2", "space_group": "C2/m", "property": "Bader charges", "method": {"name": "r²SCAN, with Bader's analysis of the density", "program": "our DFT code", "known_error": "In our tests on over 100 crystals, our DFT code's and VASP's mean charges of an element differed by 0.01 e in the median, and by about 0.3 e at most, in perchlorates, where our DFT code's match a calculation with all the electrons."}, "notes": ["A Bader charge is not an oxidation state: in a salt it's usually smaller, and in an alloy it also counts how the atoms share the space.", "Our own script averages the atoms' charges, and gives any maximum of the density on a bond between two like atoms of a non-metal or metalloid to those atoms.", "Electrons between the atoms, as in an electride, count as an atom's unless the density has a maximum there."], "structure": {"cell": {"a": 17.581, "b": 3.905, "c": 8.114, "beta": 106.37}, "sites": [["La", "4i", 0.1592, 0, 0.1034], ["La", "4i", 0.1776, 0, 0.5643], ["La", "4i", 0.4911, 0, 0.7777], ["N", "2a", 0, 0, 0], ["N", "4i", 0.3322, 0, 0.6689], ["Se", "2c", 0, 0, 0.5], ["S", "4i", 0.3335, 0, 0.1672]], "relaxed_in": "r²SCAN", "starting_structure": "a calculated one from the Alexandria database"}, "values": {"mean_charges_e": {"La": 1.64, "N": -1.87, "Se": -1.37, "S": -1.44}, "mean_basin_volumes_Å3": {"La": 21.5, "N": 17.7, "Se": 30.0, "S": 27.4}}, "ground_state": {"method": "r²SCAN", "program": "our DFT code", "energy_above_hull_meV_per_atom": 17, "magnetic_order": "none"}, "run_times": {"this_property": ["Our DFT code, r²SCAN single point with Bader charges (12 atoms, 405 k-points): 18 s on 16 vCPUs (AMD EPYC)."]}}